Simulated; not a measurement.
{"series": "N adatoms on faces of Fe", "what_changes": "the face", "about": "These values are gathered from the members' own records, and the series may have further members that aren't given here. A pair of members is compared in the methods that have both. The methods disagree on it if two put it in opposite orders, each by more than any stated margin, and it's otherwise too close to tell if one is within that margin. Signs are counted likewise. A percentage is null where the mean size is within the margin. Agreement between methods doesn't show that they're right.", "quantities": [{"quantity": "barrier for hopping, in the easiest direction, in eV", "methods_and_checks": ["Plane-wave PAW in the DFT code. Sites and paths were searched on a learned potential that was corrected to each member's first method, and were converged in every semilocal one, while any hybrid's values are single points. A barrier for hopping is the highest saddle on the lowest route that was found from the adatom's lowest site to a copy of it, less that site's energy. On flat faces, mostly of metals, r²SCAN+rVV10's barriers have a median error of 26% against 87 measurements, which misses our mark of 20%."], "members": [{"member": "Fe(100)", "RPBE": 1.075, "r²SCAN+rVV10": 1.305}, {"member": "Fe(110)", "RPBE": 0.727, "r²SCAN+rVV10": 0.812}], "agreement": {"margin": 0.02, "r²SCAN+rVV10 against RPBE": {"on_each_member's_sign": {"agree": 2, "disagree": 0}, "on_each_pair's_order": {"agree": 1, "disagree": 0}, "mean_difference": 0.158, "mean_absolute_difference_as_percent_of_the_mean_size": 17.5, "mean_absolute_difference_in_changes_between_members_as_percent_of_their_mean_size": 41.7}}}, {"quantity": "adsorption energy, in eV", "methods_and_checks": ["Plane-wave PAW in the DFT code. Sites and paths were searched on a learned potential that was corrected to each member's first method, and were converged in every semilocal one, while any hybrid's values are single points. An adsorption energy is from the clean slab and the free atom, and is negative where the atom binds. Against 26 measured adsorption energies of metal atoms, nearly all on metals, r²SCAN+rVV10's median error is 26% (0.53 eV; always guessing the measured median gives 15%), and it binds too strongly in 21. That misses our mark of 10%."], "members": [{"member": "Fe(100)", "RPBE": -6.176, "r²SCAN+rVV10": -6.356}, {"member": "Fe(110)", "RPBE": -6.197, "r²SCAN+rVV10": -6.246}], "agreement": {"margin": 0.02, "r²SCAN+rVV10 against RPBE": {"on_each_member's_sign": {"agree": 2, "disagree": 0}, "on_each_pair's_order": {"agree": 0, "disagree": 1}, "mean_difference": -0.115, "mean_absolute_difference_as_percent_of_the_mean_size": 1.9, "mean_absolute_difference_in_changes_between_members_as_percent_of_their_mean_size": 623.8}}}]}